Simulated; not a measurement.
{"formula": "BaPtAl", "space_group": "Pnma", "property": "relaxed structure and formation energy", "method": {"name": "r²SCAN", "program": "our DFT code", "known_error": "On alloys and other crystals with few anions or none in our tests, it missed measured formation enthalpies by 0.05 eV per atom and volumes by 1.5% on average. Its competing phases and elements may have used any of our builds. Put on one zero, their energies agreed within 0.13 meV per atom in nine of ten, but about one magnetic run in fifty ended in another state."}, "notes": ["The values with spin–orbit coupling rest on a further run, with no atom moved. All the others leave it out. In our tests on six compounds, our DFT code and VASP differed by 0.01 eV per atom on average in the coupling's effect on the formation energy.", "The hull is built from a list of measured and predicted phases of these elements, in the same method. Most of those were relaxed by a learned potential and then loosely by DFT, which in a few left the potential's cell as it was.", "In our tests the cohesive energies of 22 transition metals missed by 0.4 eV per atom on average, and a compound carries its elements' errors in proportion.", "The states at the Fermi level are averaged over about 0.1 eV.", "The formation energy is relative to bcc Ba, fcc Pt and fcc Al."], "caution": "Some of these results are doubtful; see the notes after them.", "values": {"formation_energy_eV_per_atom": -0.832, "energy_above_hull_meV_per_atom": 87, "cohesive_energy_eV_per_atom": 4.6, "band_gap_eV": 0.0, "states_at_fermi_level_per_eV_per_atom": 0.61, "unenhanced_sommerfeld_coefficient_mJ_per_K2_per_mol_of_atoms": 1.44, "density_g_per_cm3": 7.3, "volume_Å3_per_atom": 27.24, "magnetic_order": "none", "formation_energy_with_spin_orbit_eV_per_atom": -0.81, "band_gap_with_spin_orbit_eV": 0.0, "states_at_fermi_level_with_spin_orbit_per_eV_per_atom": 0.61, "dimensions_of_bonding": 3, "is_polar": false, "nearest_neighbours_Å": {"Pt–Al": 2.47, "Ba–Pt": 3.35}, "neighbours": {"Ba": "5 Pt (1 at 3.35, 2 at 3.43 and 2 at 3.49 Å), 6 Al at 3.57 to 3.84 Å and 6 Ba (2 at 4.07, 2 at 4.23 and 2 at 4.29 Å)", "Pt": "3 Al (2 at 2.47 and 1 at 2.50 Å) and 5 Ba (1 at 3.35, 2 at 3.43 and 2 at 3.49 Å)", "Al": "3 Pt (2 at 2.47 and 1 at 2.50 Å), 2 Al at 2.88 Å and 6 Ba at 3.57 to 3.84 Å"}, "lowest_mixture_of_other_formulas": [{"formula": "BaPt2Al2", "space_group": "P2_1/c", "share_of_atoms": 0.417, "formation_energy_eV_per_atom": -1.024, "structure_is_by_analogy": true}, {"formula": "BaPtAl2", "space_group": "Cmcm", "share_of_atoms": 0.333, "formation_energy_eV_per_atom": -0.858, "structure_is_by_analogy": true}, {"formula": "Ba2Pt", "space_group": "R-3m", "share_of_atoms": 0.25, "formation_energy_eV_per_atom": -0.723, "structure_is_from": "Alexandria"}], "energy_above_that_mixture_meV_per_atom": 61}, "structure": {"cell": {"a": 7.685, "b": 4.227, "c": 10.06}, "sites": [["Ba", "4c", 0.0333, 0.25, 0.1836], ["Pt", "4c", 0.3016, 0.25, 0.9209], ["Al", "4c", 0.1205, 0.25, 0.5321]], "relaxed_in": "r²SCAN", "before_relaxation": {"source": "a guess, made by putting other elements into a known structure and scaling its cell", "space_group": "Pnma", "cell": {"a": 7.634, "b": 4.517, "c": 8.675}, "sites": [["Ba", "4c", 0.0332, 0.25, 0.182], ["Pt", "4c", 0.2737, 0.25, 0.8774], ["Al", "4c", 0.1468, 0.25, 0.5644]]}}, "notes_on_the_results": {"notes": ["DFT reaches this structure both by itself and after a learned potential has taken the relaxation's first steps. No distortion of lower symmetry was looked for, except any that an order of spins or orbitals brings, so the crystal may be unstable against one.", "The crystal's relaxation moved far from the starting structure.", "The crystal lies 87 meV per atom above another structure of this formula, one built by analogy with a form of BaPtGa, in space group P2_13. That structure has a formation energy of −0.920 eV per atom and 27.2 Å³ per atom, and is listed with 12 atoms in its primitive cell. On its own mesh of k-points, that structure's gap is zero in r²SCAN.", "The relaxed crystal is itself among the listed phases, one built by analogy with a form of CaPtAl.", "No lower state came from starting with parallel spins."]}, "run_times": {"relaxation_and_ground_state": ["The learned potential PET-MAD, first guess at the structure, which DFT may not use (12 atoms): 10 s on 4 vCPUs (Intel Xeon).", "Our DFT code, r²SCAN single point, 5 runs (12 atoms): from 16 s (108 k-points, light settings) to 33 s (108 k-points, spin-polarised, light settings) on 4 vCPUs (Intel Xeon), summing to 2.0 min.", "Our DFT code, r²SCAN single point (12 atoms, 270 k-points): 10 s on 16 vCPUs (Intel Xeon).", "Our DFT code, r²SCAN relaxation (12 atoms, 120 k-points, 6 steps): 19 s on 16 vCPUs (Intel Xeon).", "Our DFT code, r²SCAN relaxation, 2 runs (12 atoms): 19 s (48 k-points, 3 steps) and 27 s (54 k-points, 8 steps) on 4 vCPUs (Intel Xeon).", "Our DFT code, r²SCAN single point with band energies (12 atoms, 144 k-points, bands at 156 k-points): 24 s on 16 vCPUs (Intel Xeon).", "Our DFT code, r²SCAN single point with density of states (12 atoms, 72 k-points, 576-point k-mesh for the density of states): 8 s on 16 vCPUs (AMD EPYC).", "Our DFT code, r²SCAN+SOC single point with density of states (12 atoms, 72 k-points, 576-point k-mesh for the density of states): 64 s on 16 vCPUs (Intel Xeon).", "Together these used 45 vCPU-minutes."]}}